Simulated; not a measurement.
{"formula": "MgHf2Ir2", "space_group": "P4/mbm", "property": "orbital make-up of the electronic states", "method": {"name": "r²SCAN, with Löwdin's projections of the states", "program": "our DFT code", "known_error": "In our tests on 61 crystals, our DFT code and VASP agreed within 0.05 eV on a centre and 1 point on a share nine times in ten, but another choice of orbitals often changes a share by 10 to 60% of itself, and typically moves a centre by 0.1 eV, or by 0.3 for an early metal's d and 0.7 for a metal's p."}, "notes": ["Our DFT code projects the states on free atoms' orbitals, made orthogonal by Löwdin's method, and our own script averages over energy, so counts and shares are approximate.", "A shell's centre is the mean energy of the middle 80% of its filled states, over all its element's atoms, and its marks are the means around their 10% and 90% points. Its count includes its share of the bonds, so a formally empty shell has one too.", "Energies are from the Fermi level, and states are counted down to −12 eV, or −17 for Hf 5d. A shell may have gaps between its marks, so its centre is a mean and needn't be a level. Weight in a distant band can pull a mark far out, and the centre too.", "Densities of states are of both spins, and are converged to about 5%, except beside narrow peaks and in dips. Those at the Fermi level are averaged over about 0.1 eV, so beside a steep edge they take in its tail.", "The rest of the states lies in shells that aren't named, such as most elements' outer s, or in no orbital, as between the atoms. Most metals' empty p shells aren't projected on, so their neighbours' counts and shares take in part of that weight.", "These states are calculated without spin–orbit coupling, which would split Hf 5d and Ir 5d."], "structure": {"cell": {"a": 7.741, "c": 3.111}, "sites": [["Mg", "2a", 0, 0, 0], ["Hf", "4h", 0.1544, 0.6544, 0.5], ["Ir", "4g", 0.3589, 0.8589, 0]], "relaxed_in": "r²SCAN", "starting_structure": "a calculated one from the Alexandria database"}, "values": {"filled_shells": {"Hf 5d": {"electrons_per_atom": 3.1, "centre_eV": -2.94, "lower_mark_eV": -5.1, "upper_mark_eV": -0.4}, "Ir 5d": {"electrons_per_atom": 8.0, "centre_eV": -3.14, "lower_mark_eV": -4.7, "upper_mark_eV": -1.7}}, "states_at_the_fermi_level_per_eV_per_atom": 0.53, "mean_states_per_eV_per_atom_in_ranges_from_the_fermi_level": {"−1.5 to 0 eV": 0.48, "−0.3 to 0 eV": 0.55, "0 to 0.3 eV": 0.62, "0 to 1.5 eV": 0.55}, "shares_at_the_fermi_level_percent": {"Hf 5d": 52, "Ir 5d": 22, "the rest": 26}, "states_at_the_fermi_level_per_eV_per_atom_of_its_element": {"Hf 5d": 0.69, "Ir 5d": 0.29}}, "ground_state": {"method": "r²SCAN", "program": "our DFT code", "energy_above_hull_meV_per_atom": 56, "magnetic_order": "none"}, "notes_on_the_results": {"notes": ["Within 1.5 eV of the Fermi level the density of states, per eV and atom and averaged over about 0.1 eV, is highest (0.72) at +1.25 eV. Within 1.5 eV of the Fermi level it is lowest (0.24) at +0.75 eV."]}, "run_times": {"this_property": ["Our DFT code, r²SCAN single point with density of states (10 atoms, 275 k-points, 1,701-point k-mesh for the density of states): 35 s on 16 vCPUs (Intel Xeon)."]}}